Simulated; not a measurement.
{"formula": "Y2RhAu3Ga4", "space_group": "P-4m2", "property": "electric field gradients and quadrupole couplings", "method": {"name": "r²SCAN", "program": "dft", "known_error": "These runs use's own PAW data, which differ from the ground state's."}, "notes": ["The gradients are for atoms at rest. Vzz is the tensor's principal value of largest size. A coupling is the size of eQVzz/h, for the isotope's tabulated quadrupole moment Q (Stone, IAEA, INDC(NDS)-0833, 2021). A site's number counts its element's sites in the structure's order.", "Spin–orbit coupling is left out, which can move the gradients at and beside Au. In our tests it moved some heavy elements' by next to nothing, and Bi's in Bi₂Se₃ by over half."], "caution": "Some of these results are doubtful; see the notes after them.", "structure": {"cell": {"a": 4.124, "c": 11.104}, "sites": [["Y", "2g", 0, 0.5, 0.245], ["Rh", "1a", 0, 0, 0], ["Au", "1b", 0.5, 0.5, 0], ["Au", "2g", 0, 0.5, 0.6444], ["Ga", "1c", 0.5, 0.5, 0.5], ["Ga", "1d", 0, 0, 0.5], ["Ga", "2g", 0, 0.5, 0.8683]], "relaxed_in": "r²SCAN", "starting_structure": "a calculated one from the Alexandria database"}, "values": {"sites": {"Y": {"Vzz_1e21_V_per_m2": 3.25, "asymmetry": 0.32}, "Rh": {"Vzz_1e21_V_per_m2": -3.88, "asymmetry": 0.0}, "Au1": {"Vzz_1e21_V_per_m2": 4.81, "asymmetry": 0.0, "Vzz_axis": "along c", "isotope": "197Au", "quadrupole_coupling_size_MHz": 63.7, "highest_NQR_line_MHz": 31.8}, "Au2": {"Vzz_1e21_V_per_m2": -4.25, "asymmetry": 0.48, "Vzz_axis": "along c (towards a neighbouring Ga)", "isotope": "197Au", "quadrupole_coupling_size_MHz": 56.2, "highest_NQR_line_MHz": 29.1}, "Ga1": {"Vzz_1e21_V_per_m2": -3.19, "asymmetry": 0.0, "isotope": "69Ga", "quadrupole_coupling_size_MHz": 13.2, "highest_NQR_line_MHz": 6.6}, "Ga2": {"Vzz_1e21_V_per_m2": -3.22, "asymmetry": 0.0, "isotope": "69Ga", "quadrupole_coupling_size_MHz": 13.3, "highest_NQR_line_MHz": 6.66}, "Ga3": {"Vzz_1e21_V_per_m2": 3.28, "asymmetry": 0.63, "isotope": "69Ga", "quadrupole_coupling_size_MHz": 13.6, "highest_NQR_line_MHz": 7.21}}}, "ground_state": {"method": "r²SCAN", "program": "dft", "energy_above_hull_meV_per_atom": 48, "magnetic_order": "none"}, "notes_on_the_results": {"notes": ["At Au2, a coarser mesh of k-points changes the gradient by 7%.", "By Löwdin's projections in the DFT code, Au1's d orbitals hold 9.51 electrons, and dxy + dx²−y² − (dxz + dyz)/2 − dz² is −0.01, with z along the axis of Vzz; Au2's d orbitals hold 9.53 electrons, and dxy + dx²−y² − (dxz + dyz)/2 − dz² is +0.01, with z along the axis of Vzz. These counts move charge from anions to cations, so they compare only between sites with like neighbours, and to about 0.03 electron. A positive imbalance makes Vzz more positive, but uneven p orbitals, which aren't counted, often outweigh it.", "The gradient at Au1 and Au2 is less sure than the known error says. Those of linear gold(I) were 11 to 38% too small, and those of square-planar gold(III) up to 1.9 mm/s off, most of all where the measured one is near zero.", "At Y, Rh, Ga1, Ga2 and Ga3, a coarser mesh of k-points may change the gradient by up to a quarter, or by 0.04 × 10²¹ V/m² where it is small."]}, "run_times": {"this_property": ["r²SCAN single point with electric field gradients (10 atoms, 1,960 k-points): 67 s on 4 vCPUs (Intel Xeon).", "r²SCAN single point with electric field gradients on a coarser k-mesh as a check (10 atoms, 968 k-points): 41 s on 4 vCPUs (Intel Xeon).", "r²SCAN single point (10 atoms, 432 k-points): 40 s on 4 vCPUs (AMD EPYC).", "Together these used 9.9 vCPU-minutes."]}}